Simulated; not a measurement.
{"formula": "CsLiNpTe3", "space_group": "Cmcm", "property": "relaxed structure and formation energy", "method": {"name": "r²SCAN+rVV10", "program": "dft", "known_error": "On compounds of Pa to Cm in our tests, with or without rVV10, it missed over 50 measured formation enthalpies by 0.07 to 0.08 eV per atom and 147 volumes by 2.2% on average. Its competing phases and elements may have used any of our builds."}, "notes": ["A learned potential took the relaxation's first steps, and DFT finished it. No distortion of lower symmetry was looked for, except any that an order of spins or orbitals brings, so the crystal may be unstable against one.", "The values with spin–orbit coupling rest on a further run, with no atom moved and the spins started along c. All the others leave it out. With Pa to Cm we haven't tested the coupling's effect on the formation energy against measurement, and it can differ much between functionals and between programs.", "In our tests the cohesive energies of Th to Cm missed by up to 1 eV per atom.", "A label such as Te1 counts that element's sites, in the structure's order.", "The formation energy is relative to bcc Cs, bcc Li, α-Np and trigonal Te.", "Our list of phases has no other structure of this formula, so none was compared.", "A partly filled 5f shell has several states in r²SCAN, and a calculation can end in one that is up to 0.1 eV per atom above the lowest, with another gap and another ranking of the magnetic orders.", "The moments on neptunium are the spins alone, without the orbital moment, which opposes the spin and is usually as large or larger. The real moments on neptunium, and their order, may be quite different, or they may vanish.", "Neptunium has no stable isotope, so this crystal is radioactive.", "Its gap is called direct or indirect in the zone of the magnetic cell, which is twice as large as the crystal's primitive cell and folds its bands.", "With moments on an open 5f shell, the gap in r²SCAN+rVV10 was typically one to two thirds of HSE06's in our tests, both without spin–orbit coupling, which may narrow them.", "With spin–orbit coupling a gap in r²SCAN+rVV10 is usually too narrow, so it needn't be nearer the real one than the gap without.", "r²SCAN+rVV10 can choose the wrong magnetic order, or give one to a crystal that really has none."], "caution": "Some of these results are doubtful; see the notes after them.", "structure": {"cell": {"a": 4.52, "b": 16.164, "c": 11.743}, "sites": [["Cs", "4c", 0, 0.2574, 0.25], ["Li", "4c", 0, 0.5417, 0.25], ["Np", "4a", 0, 0, 0], ["Te", "4c", 0, 0.947, 0.25], ["Te", "8f", 0, 0.3756, 0.5457]], "relaxed_in": "r²SCAN+rVV10", "before_relaxation": {"source": "a calculated one from the Open Quantum Materials Database", "space_group": "Cmcm", "cell": {"a": 4.55, "b": 16.517, "c": 11.689}, "sites": [["Cs", "4c", 0, 0.2572, 0.25], ["Li", "4c", 0, 0.5396, 0.25], ["Np", "4a", 0, 0, 0], ["Te", "4c", 0, 0.9472, 0.25], ["Te", "8f", 0, 0.3797, 0.5456]]}}, "values": {"formation_energy_eV_per_atom": -1.252, "energy_above_hull_meV_per_atom": 20, "cohesive_energy_eV_per_atom": 3.72, "band_gap_eV": 0.97, "gap_is_direct": false, "least_direct_gap_eV": 1.0, "density_g_per_cm3": 5.88, "volume_Å3_per_atom": 35.75, "magnetic_order": "antiferromagnetic", "kind_of_order_is_decided_in_this_method": true, "net_moment_μB_per_formula_unit": 0.0, "formation_energy_with_spin_orbit_eV_per_atom": -1.244, "band_gap_with_spin_orbit_eV": 0.81, "dimensions_of_bonding": 3, "is_polar": false, "nearest_neighbours_Å": {"Li–Te": 2.73, "Np–Te": 3.06, "Cs–Te": 3.81}, "neighbours": {"Cs": "8 Te (2 at 3.81, 4 at 3.94 and 2 at 3.96 Å)", "Li": "4 Te (2 at 2.73 and 2 at 2.75 Å) [LiTe₄ tetrahedron, angles 106 to 122°]", "Np": "6 Te (2 at 3.06 and 4 at 3.07 Å) [NpTe₆ octahedron, angles 85 to 95°]", "Te1": "2 Li at 2.73 Å (112° apart), 2 Np at 3.06 Å and 2 Cs at 3.81 Å", "Te2": "1 Li at 2.75 Å, 2 Np at 3.07 Å and 3 Cs (2 at 3.94 and 1 at 3.96 Å)"}, "shortest_distances_of_other_pairs_Å": {"Li–Np": 3.77}, "lowest_mixture_of_other_formulas": [{"formula": "Cs2Li2NpTe4", "space_group": "C2/m", "share_of_atoms": 0.375, "formation_energy_eV_per_atom": -1.287, "structure_is_from": "Alexandria"}, {"formula": "CsNpTe2", "space_group": "P6_3/mmc", "share_of_atoms": 0.333, "formation_energy_eV_per_atom": -1.447, "structure_is_from": "Alexandria"}, {"formula": "NpTe3", "space_group": "Cmcm", "share_of_atoms": 0.167, "formation_energy_eV_per_atom": -0.961, "structure_is_from": "the Materials Project"}, {"formula": "Li2Te", "space_group": "Fm-3m", "share_of_atoms": 0.125, "formation_energy_eV_per_atom": -1.178, "structure_is_from": "the Materials Project"}], "energy_above_that_mixture_meV_per_atom": 20}, "notes_on_the_results": {"notes": ["The hull is built from a list of measured and predicted phases of these elements, in the same method. Most of those were relaxed by a learned potential and then loosely by DFT, which in a few left the potential's cell as it was. Where a further search of such a phase's structure and magnetic order ended lower and lowers the hull, that result counts.", "Through its 4 Te, Li shares edges with 4 Np, and corners with 2 Li (Li–Te–Li 112°). Through its 6 Te, Np shares edges with 4 Li and 2 Np, and corners with 2 Np (Np–Te–Np 147°). That count leaves out Cs.", "Its band edges weren't searched for again with spin–orbit coupling, so its gap with that may be too wide."]}, "run_times": {"relaxation_and_ground_state": ["The learned potential PET-OMat, first guess at the structure, which DFT may not use (12 atoms): 7 s on 4 vCPUs (AMD EPYC).", "r²SCAN+rVV10 single point (12 atoms, 24 k-points, spin-polarised): 2.4 min on 4 vCPUs (Intel Xeon).", "r²SCAN+rVV10 single point, 12 runs (spin-polarised): from 23 s (12 atoms, 81 k-points, light settings) to 4.8 min (24 atoms, 40 k-points, light settings) on 16 vCPUs, summing to 25 min.", "r²SCAN+rVV10 relaxation, 4 runs (spin-polarised): from 2.5 min (12 atoms, 120 k-points, 2 steps) to 9.5 min (24 atoms, 24 k-points, 7 steps) on 16 vCPUs (Intel Xeon), summing to 26 min.", "r²SCAN+rVV10 single point with band energies, 3 runs (24 atoms, spin-polarised): from 3.2 min (16 k-points, bands at 13 k-points) to 5.5 min (48 k-points, bands at 41 k-points) on 16 vCPUs, summing to 12 min.", "r²SCAN+rVV10+SOC single point with band energies (24 atoms, 16 k-points, bands at 13 k-points): 25 min on 16 vCPUs (Intel Xeon).", "Together these used 24 vCPU-hours."]}}